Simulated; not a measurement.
{"formula": "TlInTe2", "space_group": "I4/mcm", "property": "sound speeds, the Debye temperature, and rough estimates of the thermal conductivity", "method": {"name": "Christoffel's equation for sound, starting from the crystal as relaxed in rev-vdW-DF2", "program": "VASP 6.6.1", "run_in": "rev-vdW-DF2", "by_quantity": ["Debye temperature, longitudinal speed of sound, transverse speed of sound: rev-vdW-DF2, from the elastic constants"], "in_general": "The elastic constants, from strained cells in the ground state's own method, give the speeds and the Debye temperature. Cahill's model gives the conductivity of a glass, and Slack's formula a rough one for the crystal, with no scattering calculated and the anharmonicity guessed from Poisson's ratio. In our test on 51 measured crystals, with r²SCAN's elastic constants, Slack's was typically off by a factor of 2.6, either way. The ground state's own program gives the stresses. Our own scripts fit the elastic constants to them, and apply the published formulas."}, "values": {"longitudinal_sound_speed_of_a_polycrystal_in_km/s": 2.46, "shear_sound_speed_of_a_polycrystal_in_km/s": 1.41, "Debye_mean_of_the_sound_speeds_in_km/s": 1.56, "highest_sound_speed_in_any_direction_in_km/s": 2.82, "lowest_sound_speed_in_any_direction_in_km/s": 1.19, "acoustic_impedance_of_a_polycrystal_in_MRayl": 17.8, "Debye_temperature_from_the_elastic_constants_in_K": 145, "least_lattice_thermal_conductivity_at_300_K_by_Cahill's_model_in_W/(m_K)": 0.28, "lattice_thermal_conductivity_at_300_K_by_Slack's_formula_in_W/(m_K)": 1.6}, "structure": {"cell": {"a": 8.53, "c": 7.243}, "sites": [["Tl", "4a", 0, 0, 0.25], ["In", "4b", 0, 0.5, 0.25], ["Te", "8h", 0.1831, 0.6831, 0]], "relaxed_in": "rev-vdW-DF2", "starting_structure": "a measured one from the Crystallography Open Database"}, "notes_on_the_results": {"notes": ["Sound, from the elastic constants by VASP's rev-vdW-DF2: in a polycrystal 2.46 km/s lengthwise and 1.41 in shear, from a bulk modulus of 24.6 GPa, a shear modulus of 14.4 GPa and a density of 7.24 g/cm³. Its acoustic impedance is 17.8 MRayl.", "The three waves' speeds in km/s are 2.27, 1.46 and 1.40 along a; 2.82, 1.46 and 1.46 along c. Over all directions they range from 1.19 to 2.82.", "Debye temperature: 145 K, from a mean speed of 1.56 km/s, which is over the single crystal's directions and weights the slowest waves most.", "Cahill's model gives 0.28 W/(m K) at 300 K for the conductivity that its lattice would have as a glass, which is roughly the least that it could have.", "Slack's formula gives 1.6 W/(m K) at 300 K, for 8 atoms in the primitive cell and a Grüneisen parameter of 1.52, which is only guessed from Poisson's ratio, 0.25. No scattering of phonons was calculated."]}, "run_times": {"this_calculation": ["The learned potential PET-OMat, finite-difference Hessian to precondition DFT's relaxation, 4 runs (8 atoms): 11 s each on 4 vCPUs (AMD EPYC), summing to 44 s.", "VASP, rev-vdW-DF2 relaxation in a fixed cell for the elastic constants, 4 runs (8 atoms, 10×10×10 k-mesh, 3 steps): 11 to 36 min each on 16 vCPUs, summing to 82 min.", "Together these used 22 vCPU-hours."]}}